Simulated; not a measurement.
{"material": "rutile TiO₂, as a (101) film strained 25% of the way to the lattice of WO₂", "wanted": "its permittivity, soft modes and gap, as a capacitor's dielectric", "series": ["rutile TiO₂, as a (hkl) film strained 25% of the way to the lattice of WO₂: the film's plane changes", "rutile TiO₂, as a (101) film strained 25% of the way to the lattice of an electrode: the electrode changes", "rutile TiO₂, as a (101) film strained towards the lattice of WO₂: the share of the misfit changes"], "method": "Plane-wave PAW DFT in VASP 6.6.1 (a patched build, r10), at 0 K and without spin, in a neutral periodic cell, Ti₈O₁₆. It has a cutoff of 600 eV, mostly the GW potentials, a correction for Pulay stress, and 16 k-points, moved a quarter of a step off Γ. The learned potential PET-MAD searched for distortions from 33 shaken starts, and PBEsol relaxed its lowest minimum. Each functional relaxed the atoms and the lattice itself, and went on downhill wherever a vibration at Γ was unstable, alone or with a strain, whose stiffness was taken from the learned potential. So only distortions with this cell's period were tried. The film is a bulk cell with no surfaces, which can stretch and shear out of its plane. Its strain is counted from the stress-free cell's lattice in the same functional, made tetragonal at its own volume, and is positive in tension. The electrode gives only its lattice, which is relaxed in that functional without spin, in a cell that lets its W atoms pair. The misfit is between the two crystals' lattices, each averaged to its ideal phase's symmetry. Force constants are by central differences: along all 69 directions in PBEsol, and along the soft and polar ones (14 in r²SCAN+rVV10 and 11 in the LDA) in the others, with PBEsol's between the rest. Optical permittivities and Born charges are by perturbation theory, which VASP doesn't have for meta-GGAs. So each permittivity that is labelled r²SCAN+rVV10 has that functional's structure and forces, but PBEsol's optical part and Born charges on that structure. For fields of 1 MV/cm, the atoms are relaxed at fixed strain under the field's forces on their zero-field Born charges, with the symmetry that the field leaves. Gaps are on a finer mesh through Γ. A hybrid's is for the r²SCAN+rVV10 structure, as PBEsol's gap there plus the hybrid's change from it on a coarse mesh. The dielectric-dependent hybrid is PBE0 with its share of exact exchange set to 1 over PBEsol's mean optical permittivity there.", "definitions": "Permittivities are relative and at fixed strain, for one domain with classical ions at 0 K, and have no part from moving walls, hopping defects or carriers. a, b and c are the conventional axes of the ideal rutile structure, as this cell deforms them. Where it shears them, values along a, b and c are along the three perpendicular directions that lie nearest to them. A mean is a third of the trace. A numerical range is for every force constant being 0.1 eV/Å² stiffer or softer, and a permittivity is given as over a value where a direction that carries a dipole is too flat to resolve. The permittivity between two fields is the change in electric displacement over the change in field, each applied to the relaxed cell. An axis's soft mode is the lowest transverse vibration that gives at least a tenth of the ions' permittivity along it, or else the one that gives most. Where several give about a tenth, a slight change in the forces can change which that is. Even with no strain, a film's plane can split equal vibrations, and so their share. A negative frequency is an imaginary one. A polar distortion is one that allows a polarisation which the ions on their ideal sites wouldn't, and may be only a dopant's off-centring. Shifts are from the nearest ideal sites, less the anions' mean shift. Their polarisation has no part from the electrons, and includes that of the atoms that move around a dopant or vacancy, which isn't ferroelectricity. Space groups hold within 0.012 Å, and coordinations are Hoppe's effective ones. A cell's framework is the bonds of the cations on Ti's sites, up to 1.3 times each one's mean length. The cell counts as its phase while it keeps most of the ideal framework's bonds, gains few others, and keeps roughly its shape, so it may be tilted, distorted, or rebuilt around a dopant.", "known_errors": ["Against measurements, where the first method is judged by marks that were set beforehand. In these checks alone, a cell with any polar distortion counts as having a 1/ε of 0, since none of the measured crystals is ferroelectric.", "1/ε of rutile, anatase, SnO₂ and GeO₂ at room temperature, in r²SCAN+rVV10, PBEsol and the LDA: 7 values are off by a mean 27%, 31% and 21%, or with signs −23%, −31% and −19% (mark 20%). That misses.", "1/ε of rutile, titanates and BaZrO₃ under 50 K, in r²SCAN+rVV10, PBEsol and the LDA: 6 values are off by a mean 32%, 49% and 31%, or with signs −27%, −49% and −2.7% (mark 20%). That misses.", "1/ε between undoped oxides or their axes, in r²SCAN+rVV10, PBEsol and the LDA: 20 changes are off by 23%, 24% and 26% of their mean size (mark 50%); the sign is right in 20, 20 and 20 of 20 (mark 80%). That passes. Scored again afterwards, with each polar cell's own permittivity: 20 changes are off by 24%, 26% and 26% of their mean size; the sign is right in 20, 19 and 20 of 20.", "Anatase's soft mode under strain, with no measurement on strained rutile, in r²SCAN+rVV10, PBEsol and the LDA: 3 changes are off by 113%, 121% and 62% of their mean size (mark 50%); the sign is right in 3, 3 and 3 of 3 (mark 100%). That misses.", "SrTiO₃'s permittivity between ±1 MV/cm at room temperature, from a fit that is probably extrapolated, and which of two directions in rutile a field lowers more, in r²SCAN+rVV10, PBEsol and the LDA: 1 value is off by 39%, 54% and 17%, or with signs 39%, 54% and 17% (mark 30%); the sign is right in 1, 1 and 1 of 1 (mark 100%). That misses.", "Undoped oxides' soft modes at room temperature, in r²SCAN+rVV10, PBEsol and the LDA: 11 values are off by a mean 17%, 27% and 15%, or with signs −14%, −27% and −9% (mark 15%). That misses.", "Lattice constants from rutile to RuO₂, IrO₂ and SnO₂, in r²SCAN+rVV10, PBEsol and the LDA: 6 changes are off by 10%, 17% and 16% of their mean size (mark 20%); the sign is right in 6, 6 and 6 of 6 (mark 100%). That passes.", "Undoped oxides' lattice constants at room temperature, in r²SCAN+rVV10, PBEsol and the LDA: 12 values are off by a mean 0.2%, 0.3% and 1.2%, or with signs −0.2%, −0.3% and −1.2% (mark 0.5%). That passes.", "Undoped oxides' optical permittivity, which for the first method is PBEsol's on its structure, in r²SCAN+rVV10, PBEsol and the LDA: 7 values are off by a mean 15%, 16% and 15%, or with signs 15%, 16% and 15% (mark 10%). That misses.", "Undoped oxides' gaps, mostly optical ones, in HSE06, the dielectric-dependent hybrid, r²SCAN+rVV10, PBEsol and the LDA: 18 values are off by a mean 8%, 6%, 29%, 42% and 40%, or with signs −2.6%, 3.0%, −29%, −42% and −40% (mark 10%); 11 changes are off by 38%, 20%, 38%, 48% and 43% of their mean size (mark 50%); the sign is right in 10, 11, 10, 9 and 10 of 11 (mark 80%). That passes.", "Undoped rutile TiO₂ is much too soft here. Its permittivity in r²SCAN+rVV10 is about 270 along a and 440 along c, against a measured 90 and 167 at room temperature, and 115 and 251 at 4 K (Samara and Peercy). So it probably turns polar too readily with strain or dopants. In PBEsol even the stress-free crystal distorts, by its vibration at (½, ½, ¼), which the real one doesn't.", "A ferroelectric cell's permittivity is that of one frozen domain. So a dopant or strain that makes it more polar can lower it here, and yet raise it at room temperature, by bringing the Curie point nearer. No such permittivity has a check against measurements.", "A finer k-mesh moved a soft mode's force constant by up to 0.1 eV/Å² in rutile, anatase and SrTiO₃, which is about 3% of a permittivity of 100, and 30% of one of 1,000. Equivalent axes can differ by as much. Four cases were repeated whole on finer meshes, which moved their gaps by under 1%.", "In the first 63 repeats in Quantum ESPRESSO, with other potentials, PBEsol's 1/ε differed by a median 3%. Soft crystals differed more: KTaO₃'s permittivity was about 330 here and 2,500 there, and BaO's 109 and 75.", "The learned potential slightly favours polar forms. Of the first 135 cells that were searched again from another seed, two ended lower, by 1 and 4 meV per formula unit. "], "doubts": ["Some of these results are doubtful; see the notes after them."], "static_permittivity_normal_to_the_film": {"r²SCAN+rVV10": 326, "PBEsol": 407, "LDA": 463}, "static_permittivity_along_a_b_c": {"r²SCAN+rVV10": [223, 259, 474], "PBEsol": [185, 204, 600], "LDA": [338, 416, 790]}, "mean_static_permittivity": {"r²SCAN+rVV10": 319, "PBEsol": 331, "LDA": 510}, "principal_static_permittivities": {"r²SCAN+rVV10": [199, 259, 499], "PBEsol": [170, 204, 620], "LDA": [252, 416, 880]}, "optical_permittivity_along_a_b_c": {"PBEsol on the r²SCAN+rVV10 structure": [7.13, 7.23, 8.81], "PBEsol": [6.97, 7.07, 8.7], "LDA": [7.3, 7.41, 8.96]}, "normal to the film": {"static_permittivity's_numerical_range": {"r²SCAN+rVV10": [302, 354], "PBEsol": [366, 461], "LDA": [414, 530]}, "permittivity_between_fields_of_±1_MV_per_cm": {"r²SCAN+rVV10": 317, "PBEsol": 409, "LDA": 282}, "polarisation_gained_in_each_field_uC_per_cm2": {"r²SCAN+rVV10": [27.91, 28.05], "PBEsol": [35.9, 36.31], "LDA": [24.88, 24.88]}, "energy_stored_in_each_field_J_per_cm3": {"r²SCAN+rVV10": [12.21, 12.19], "PBEsol": [12.57, 12.57], "LDA": [10.05, 10.05]}}, "soft_mode_along_a_b_c_per_cm": {"r²SCAN+rVV10": [91, 80, 91], "PBEsol": [82, 99, 82], "LDA": [73, 75, 73]}, "its_share_of_the_ions'_permittivity": {"r²SCAN+rVV10": [0.37, 0.11, 0.52], "PBEsol": [0.2, 0.29, 0.83], "LDA": [0.52, 0.47, 0.87]}, "the_cell's_lowest_and_highest_optical_vibration_per_cm": {"PBEsol": [14, 781]}, "gap_eV": {"r²SCAN+rVV10": 2.24, "PBEsol": 1.92, "LDA": 1.86, "HSE06": 3.42, "dielectric-dependent hybrid": 3.05}, "dielectric-dependent_hybrid's_share_of_exact_exchange": 0.129, "space_group": {"r²SCAN+rVV10": "P1, barely polar", "PBEsol": "P1, barely polar", "LDA": "P2_1/c"}, "a_b_c_A": {"r²SCAN+rVV10": [4.593, 4.66, 2.942], "PBEsol": [4.604, 4.667, 2.931], "LDA": [4.558, 4.629, 2.91]}, "angles_deg": {"r²SCAN+rVV10": [90.0, 90.9, 90.0], "PBEsol": [90.0, 90.8, 90.0], "LDA": [90.0, 91.0, 90.0]}, "volume_per_formula_unit_A3": {"r²SCAN+rVV10": 31.48, "PBEsol": 31.49, "LDA": 30.69}, "mean_polar_shift_of_Ti_along_a_b_c_A": {"r²SCAN+rVV10": [0.0, 0.0, 0.0], "PBEsol": [0.0, 0.0, 0.001], "LDA": [0.0, 0.0, 0.0]}, "polarisation_of_the_ions'_shifts_by_formal_charges_uC_per_cm2": {"r²SCAN+rVV10": 0.1, "PBEsol": 0.1, "LDA": 0.0}, "saddles_that_it_left": {"PBEsol": ["Pc, with a vibration of 24i per cm, for a gain of 0.92 meV per formula unit"]}, "as_a_film": {"normal_along_a_b_c": [0.54, 0.0, 0.84], "electrode's_a_c_A": {"r²SCAN+rVV10": [4.887, 2.772], "PBEsol": [4.89, 2.769], "LDA": [4.86, 2.755]}, "strain_of_a_c_that_sets_the_plane_percent": {"r²SCAN+rVV10": [1.65, -1.51], "PBEsol": [1.62, -1.45], "LDA": [1.69, -1.41]}, "mean_stress_in_the_plane_GPa": {"r²SCAN+rVV10": 4.1, "PBEsol": 3.6, "LDA": 4.6}, "energy_over_the_stress-free_cell_meV_per_formula_unit": {"r²SCAN+rVV10": 10.4, "PBEsol": 8.6, "LDA": 11.2}}, "what_explains_them_in_r²SCAN+rVV10": {"by_element": {"Ti": {"mean_bond_A": 1.958, "shortest_bond_A": 1.904, "coordination": 5.9, "largest_shift_A": 0.07, "mean_PBEsol_born_charge_along_a_b_c_e": [6.01, 6.14, 7.64]}, "O": {"largest_shift_A": 0.02, "mean_PBEsol_born_charge_along_a_b_c_e": [-3.0, -3.07, -3.82]}}, "framework's_bonds": {"ideal": 48, "lost": 0, "new": 0}, "valence_edge": {"over_the_mean_potential_at_the_oxygen_cores_eV": 122.74, "elements'_shares": {"O": 0.96}}, "conduction_edge": {"over_the_mean_potential_at_the_oxygen_cores_eV": 124.98, "elements'_shares": {"Ti": 0.96}}}, "changes": {"from": "rutile TiO₂, as a (101) film at 0% biaxial strain", "1000 over the static permittivity normal to the film": {"r²SCAN+rVV10": 0.5, "PBEsol": 1.1, "LDA": -1.2, "methods_agree_on_the_sign": "no"}, "1000 over the mean static permittivity": {"r²SCAN+rVV10": 0.0, "PBEsol": 0.9, "LDA": -2.2, "methods_agree_on_the_sign": "no"}, "the permittivity between fields of ±1 MV/cm normal to the film": {"r²SCAN+rVV10": 44.0, "PBEsol": 43.0, "LDA": 44.0, "methods_agree_on_the_sign": "yes"}, "the gap, in eV": {"r²SCAN+rVV10": 0.03, "PBEsol": 0.05, "LDA": 0.02, "HSE06": 0.02, "dielectric-dependent hybrid": 0.05, "methods_agree_on_the_sign": "too close to tell"}}, "r²SCAN+rVV10_structure": {"cell_A": [[4.593, 4.66, 0.036], [4.593, -4.66, 0.036], [-4.459, 0.0, -5.919]], "fractional_positions": {"Ti": "0.3723 0.8645 0.7501; 0.1150 0.6285 0.2497; 0.8779 0.3856 0.7500; 0.2597 0.2455 0.4997; 0.6348 0.1214 0.2500; 0.0058 0.0093 0.0002; 0.7402 0.7544 0.4999; 0.4944 0.4909 0.0001", "O": "0.3724 0.1803 0.7511; 0.3775 0.5691 0.7490; 0.0555 0.7474 0.5015; 0.4443 0.7526 0.4990; 0.1276 0.3197 0.2492; 0.1226 0.9305 0.2510; 0.1944 0.5024 0.9991; 0.8772 0.0696 0.7486; 0.8727 0.6807 0.7510; 0.5558 0.2477 0.5011; 0.9448 0.2525 0.4990; 0.6225 0.4305 0.2515; 0.3056 0.9977 0.0011; 0.6945 0.0022 0.9985; 0.6274 0.8195 0.2488; 0.8052 0.4975 0.0009"}}, "notes_on_the_results": {"doubts": ["In r²SCAN+rVV10, PBEsol and the LDA a vibration is so flat that the space group, and the directions of any tilts or polarisation, aren't settled."]}, "run_times": ["a search with the learned potential PET-MAD, 3 runs (12 to 24 atoms): 47 to 83 s each on 16 vCPUs (AMD EPYC).", "PBEsol relaxation in VASP, 8 runs (12 to 24 atoms): 225 to 1,124 s each on 16 vCPUs (AMD EPYC, Intel Xeon).", "PBEsol forces on displaced atoms in VASP, 22 runs (24 atoms): 512 to 1,203 s each on 16 vCPUs (AMD EPYC, Intel Xeon).", "r²SCAN+rVV10 relaxation in VASP, 3 runs (12 to 24 atoms): 807 to 1,492 s each on 16 vCPUs (AMD EPYC).", "PBEsol permittivity and Born charges by perturbation theory in VASP, 3 runs (24 atoms): 1,226 to 1,362 s each on 16 vCPUs (AMD EPYC, Intel Xeon).", "r²SCAN+rVV10 forces on displaced atoms in VASP, 10 runs (24 atoms): 617 to 1,135 s each on 16 vCPUs (AMD EPYC, Intel Xeon).", "r²SCAN+rVV10 relaxation under constant forces in VASP, 8 runs (24 atoms): 629 to 1,931 s each on 16 vCPUs (AMD EPYC, Intel Xeon).", "r²SCAN+rVV10 levels on a fine mesh in VASP (24 atoms): 667 s on 16 vCPUs (AMD EPYC).", "PBEsol relaxation under constant forces in VASP, 3 runs (24 atoms): 312 to 1,282 s each on 16 vCPUs (AMD EPYC, Intel Xeon).", "PBEsol levels on a fine mesh in VASP, 3 runs (24 atoms): 151 to 295 s each on 16 vCPUs (AMD EPYC, Intel Xeon).", "LDA relaxation in VASP, 3 runs (12 to 24 atoms): 205 to 877 s each on 16 vCPUs (AMD EPYC, Intel Xeon).", "LDA forces on displaced atoms in VASP, 2 runs (24 atoms): 286 to 729 s each on 16 vCPUs (AMD EPYC, Intel Xeon).", "LDA permittivity and Born charges by perturbation theory in VASP (24 atoms): 938 s on 16 vCPUs (AMD EPYC).", "LDA relaxation under constant forces in VASP (24 atoms): 452 s on 16 vCPUs (AMD EPYC).", "LDA levels on a fine mesh in VASP (24 atoms): 168 s on 16 vCPUs (AMD EPYC).", "HSE06 single point in VASP, 2 runs (24 atoms): 667 to 739 s each on 32 vCPUs (AMD EPYC).", "dielectric-dependent hybrid single point in VASP (24 atoms): 310 s on 32 vCPUs (Intel Xeon)."]}